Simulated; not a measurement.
{"formula": "BaPd2P3", "space_group": "P2_1/c", "property": "relaxed structure and formation energy", "method": {"name": "r²SCAN", "program": "dft", "known_error": "On compounds other than oxides and halides in our tests, it missed measured formation enthalpies by 0.06 eV per atom and volumes by 1.6% on average. Its competing phases and elements may have used any of our builds. Put on one zero, their energies agreed within 0.13 meV per atom in nine of ten, but about one magnetic run in fifty ended in another state."}, "notes": ["The hull is built from a list of measured and predicted phases of these elements, in the same method. Most of those were relaxed by a learned potential and then loosely by DFT, which in a few left the potential's cell as it was.", "In our tests the cohesive energies of 22 transition metals missed by 0.4 eV per atom on average, and a compound carries its elements' errors in proportion.", "A label such as Pd1 counts that element's sites, in the structure's order.", "The formation energy is relative to bcc Ba, fcc Pd (ferromagnetic in r²SCAN, unlike the real metal; the moments lower that metal by about 10 meV per Pd atom) and black P (measured enthalpies usually start from red P or else from white P, which lies higher).", "Our list of phases has no other structure of this formula, so none was compared."], "caution": "Some of these results are doubtful; see the notes after them.", "values": {"formation_energy_eV_per_atom": -0.861, "energy_above_hull_meV_per_atom": 0, "cohesive_energy_eV_per_atom": 4.26, "band_gap_eV": 0.05, "gap_is_direct": false, "least_direct_gap_eV": 0.13, "density_g_per_cm3": 5.42, "volume_Å3_per_atom": 22.64, "magnetic_order": "none", "dimensions_of_bonding": 3, "is_polar": false, "nearest_neighbours_Å": {"P–P": 2.19, "Pd–P": 2.31, "Ba–P": 3.17}, "neighbours": {"Ba": "7 P at 3.17 to 3.67 Å and 4 Pd at 3.44 to 3.70 Å [1 more P at 3.89 Å]", "Pd1": "4 P (2 at 2.34 and 2 at 2.39 Å) [PdP₄ square]", "Pd2": "4 P (2 at 2.35 and 2 at 2.44 Å) [PdP₄, flat, with angles of 55, 125 and 180°]", "Pd3": "4 P at 2.31 to 2.35 Å [PdP₄, with angles of 92 to 154°]", "P1": "1 P at 2.19 Å, 2 Pd at 2.35 and 2.39 Å and 3 Ba (1 at 3.23, 1 at 3.31 and 1 at 3.60 Å)", "P2": "1 P at 2.20 Å, 3 Pd (2 at 2.34 and 1 at 2.44 Å) and 2 Ba at 3.39 and 3.67 Å", "P3": "1 P at 2.20 Å, 3 Pd (1 at 2.31, 1 at 2.33 and 1 at 2.35 Å) and 2 Ba at 3.17 and 3.60 Å"}, "shortest_distances_of_other_pairs_Å": {"Pd–Pd": 3.68}, "lowest_mixture_of_other_formulas": [{"formula": "BaPdP2", "space_group": "Cmcm", "share_of_atoms": 0.611, "formation_energy_eV_per_atom": -0.993, "structure_is_from": "our own calculations"}, {"formula": "PdP2", "space_group": "C2/c", "share_of_atoms": 0.208, "formation_energy_eV_per_atom": -0.497, "structure_is_from": "the Materials Project"}, {"formula": "BaPd8P4", "space_group": "I4/m", "share_of_atoms": 0.181, "formation_energy_eV_per_atom": -0.676, "structure_is_by_analogy": true}], "energy_above_that_mixture_meV_per_atom": -28}, "structure": {"cell": {"a": 8.591, "b": 5.792, "c": 11.474, "beta": 107.83}, "sites": [["Ba", "4e", 0.2414, 0.0655, 0.3521], ["Pd", "2a", 0, 0, 0], ["Pd", "2b", 0.5, 0, 0], ["Pd", "4e", 0.3358, 0.5265, 0.1643], ["P", "4e", 0.07, 0.1157, 0.5725], ["P", "4e", 0.2757, 0.6054, 0.5789], ["P", "4e", 0.4501, 0.1636, 0.1724]], "relaxed_in": "r²SCAN", "before_relaxation": {"source": "a calculated one from the Open Quantum Materials Database", "space_group": "P2_1/c", "cell": {"a": 8.56, "b": 5.831, "c": 11.624, "beta": 107.32}, "sites": [["Ba", "4e", 0.2405, 0.0755, 0.3523], ["Pd", "2a", 0, 0, 0], ["Pd", "2b", 0.5, 0, 0], ["Pd", "4e", 0.3359, 0.5241, 0.164], ["P", "4e", 0.0688, 0.1167, 0.5718], ["P", "4e", 0.2757, 0.6075, 0.5813], ["P", "4e", 0.4516, 0.1607, 0.173]]}}, "notes_on_the_results": {"notes": ["DFT reaches this structure both by itself and after a learned potential has taken the relaxation's first steps. No distortion of lower symmetry was looked for, except any that an order of spins or orbitals brings, so the crystal may be unstable against one.", "With a gap as narrow as this crystal's, r²SCAN can put the wrong valley lowest, as it does in Ge.", "Through its 7 P, Ba shares edges with 1 Ba and 8 Pd, and corners with 8 Ba and 2 Pd. Through its 4 P, Pd1 shares edges with 4 Ba, and corners with 2 Ba and 6 Pd (Pd–P–Pd 118 to 128°). Through its 4 P, Pd2 shares edges with 4 Ba, and corners with 8 Pd (Pd–P–Pd 104 to 128°). Through its 4 P, Pd3 shares edges with 4 Ba, and corners with 1 Ba and 7 Pd (Pd–P–Pd 104 to 126°).", "No lower state came from starting with parallel spins.", "The band gap is indirect, from the zone-boundary point k = (0, 0.5, 0.5) to a point near k = (0, 0.44, 0). At their nearest, the two edges' k-points lie 0.29 Å⁻¹ apart. The least direct gap lies at a point near k = (0.01, 0.48, 0.07). Here k is in the reciprocal axes of the conventional cell.", "In r²SCAN, a gap as narrow as this crystal's is often half the real one, or less."]}, "run_times": {"relaxation_and_ground_state": ["The learned potential PET-MAD, first guess at the structure, which DFT may not use (24 atoms): 11 s on 4 vCPUs (AMD EPYC).", "r²SCAN single point, 7 runs (24 atoms): from 10 s (24 k-points, spin-polarised) to 26 s (168 k-points) on 16 vCPUs, summing to 2.0 min.", "r²SCAN single point (24 atoms, 18 k-points, spin-polarised): 33 s on 4 vCPUs (AMD EPYC).", "r²SCAN relaxation, 2 runs (24 atoms): 10 s (18 k-points, 5 steps) and 21 s (36 k-points, 7 steps) on 16 vCPUs (AMD EPYC).", "r²SCAN single point with band energies, 5 runs (24 atoms, 50 k-points): from 12 s (bands at 26 k-points) to 35 s (bands at 110 k-points) on 16 vCPUs, summing to 1.8 min.", "Together these used 73 vCPU-minutes."]}}